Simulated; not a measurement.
{"formula": "Li3AmAs2", "space_group": "P-3m1", "property": "magnetic ground state among collinear orders", "method": {"name": "r²SCAN", "program": "dft", "known_error": "On compounds of Ce, Yb and the actinides in our tests, it told rightly whether a magnet has a net moment or is an antiferromagnet in 29 of 41, and gave moments to 30 of 43 that have no magnetic order."}, "notes": ["The moments are spins alone, and a site's is that within a sphere whose radius is about 0.4 of its atom's shortest bond.", "The values with spin–orbit coupling rest on a further run, with no atom moved and the spins started along c. All the others leave it out.", "Nearly all the compounds of Am from which the hull is built are copies of like elements' compounds, so a missing competing phase is likelier than usual.", "A partly filled 5f shell has several states in r²SCAN, and a calculation can end in one that is up to 0.1 eV per atom above the lowest, with another gap and another ranking of the magnetic orders. In our tests, r²SCAN's volumes for metals with moments on americium ran from 4 to 15% too large. In our tests against measurement, r²SCAN bound trivalent americium too weakly, by about 0.8 eV for each Am atom, and tetravalent by 0.4. So it can make americium divalent where it really isn't.", "The moments on americium are the spins alone, without the orbital moment. In trivalent americium, the usual kind, the orbital moment cancels the spin, so americium may really have no moment.", "DFT can miss strong correlation in the 5f bands of americium, so the real states at the Fermi level may be quite different.", "r²SCAN can give a metal moments that are too large, or that the real one lacks, and can choose the wrong order."], "caution": "Some of these results are doubtful; see the notes after them.", "values": {"magnetic_order": "antiferromagnetic", "kind_of_order_is_decided_in_this_method": true, "net_moment_μB_per_formula_unit": 0.0, "site_moments_μB": {"Am": [6.2, -6.2], "As": [0.11, -0.11]}, "with_spin_orbit": {"sizes_of_spin_moments_μB": {"Am": 5.95}}, "without_it_on_the_same_k_points": {"sizes_of_spin_moments_μB": {"Am": 6.2}}, "list_of_orders": [{"order": "the ground state's order (spins opposed in none of the Am–Am pairs at 4.29 Å, all at 6.86 Å and none at 7.42 Å)", "energy_meV_per_magnetic_atom": -11.8}, {"order": "parallel spins", "energy_meV_per_magnetic_atom": 0}, {"order": "spins opposed in 2/3 of the Am–Am pairs at 4.29 Å, none at 6.86 Å and 2/3 at 7.42 Å", "energy_meV_per_magnetic_atom": 75}, {"order": "spins opposed in 2/3 of the Am–Am pairs at 4.29 Å, all at 6.86 Å and 2/3 at 7.42 Å", "energy_meV_per_magnetic_atom": 83}]}, "structure": {"cell": {"a": 4.285, "c": 6.864}, "sites": [["Li", "1a", 0, 0, 0], ["Li", "2d", "1/3", "2/3", 0.1454], ["Am", "1b", 0, 0, 0.5], ["As", "2d", "1/3", "2/3", 0.754]], "relaxed_in": "r²SCAN", "starting_structure": "a guess, made by putting other elements into another crystal's structure, with its cell estimated from like compounds, by learned potentials and a fit to DFT's volumes"}, "ground_state": {"method": "r²SCAN", "program": "dft", "energy_above_hull_meV_per_atom": 0}, "notes_on_the_results": {"notes": ["By their coarse meshes of k-points, the list's energies can be several meV off.", "Spins are parallel out to 4.29 Å, and opposed in all of the Am–Am pairs at 6.86 Å and in none at 7.42 Å. The spins form alternating (001) layers, 6.9 Å apart.", "This is the lowest state found from six collinear starts. The list's distances and energies, per Am, are from rougher runs with fewer k-points, on the structure relaxed from parallel spins. With the full k-points, and relaxed only where that promised a gain, this state lies 12.6 meV per Am below parallel spins. Relaxing this order promised next to no gain, so its structure is the one to which the parallel start relaxed. The list leaves out further states, from +85 up."]}}